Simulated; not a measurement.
{"material": "I4₁/amd Mo₂N(100) on Fd-3m YNi₂(111)", "family": "joints between two conductors", "design": {"substrate": "YNi2", "film": "Mo2N", "fit": 1}, "method": "One abrupt interface between two stoichiometric slabs in vacuum, at 0 K, with the film strained to the substrate. Indices are on the axes of each space group's standard setting. Each crystal was relaxed beforehand in r²SCAN+rVV10 in VASP. The learned potential PET-MAD ranked its faces and endings, and with D3 chose the arrangement, and but for magnetic metals and some other magnets set the film's thinning and inner displacements and each slab's far face, which DFT holds as they are. r²SCAN+rVV10 in our DFT code (PAW, 480 eV, dipole correction) relaxed up to 6 Å on each side of the interface, and the same atoms of each slab alone, for up to three pairs of endings. The values are those of the pair with the highest work of separation less the cost of its two cuts, which is the potential's less what the bare slabs gain in DFT.", "check_against_measurements": {"summary": "The works were compared with published values for 30 pairs. The 6 pairs of solid elements, whose values rest on estimated surface energies, were 0.27 J/m² off (root mean square), but the 24 of a metal on a carbide, nitride or boride, mostly measured as liquid drops and then raised by 28% (the median by which the solid metals' calculated surface energies exceed their liquids' measured surface tensions), were 1.3 J/m² too high on average, and their differences hardly beat predicting none (1.15 against 1.26 J/m²). The work functions of 41 faces, nearly all of elements, were 0.31 eV off, and 0.11 eV too low on average. Works between other compounds, and the distance, are unchecked. About a fifth of the library was added after this comparison: most of its magnets, ordered alloys and semimetals, every crystal of over 24 atoms, and those with Pr, Nd or a noble gas.", "properties": {"work of separation": {"bar": "missed, with an error in a change of 1.18 J/m², against a bar of 0.45 and 1.44 for predicting no change", "least_change_taken_as_resolved": "1.45 J/m²"}, "contact potential": {"bar": "missed, with an error in a change of 0.41 eV, against a bar of 0.30 and 0.82 for predicting no change", "least_change_taken_as_resolved": "0.45 eV"}}}, "warnings": ["Nothing tests how far the two crystals would react in time, or whether this interface could be grown. Other faces, endings or oxygen contents can give very different values."], "caution": "Some of these results are doubtful; see the notes after them.", "substrate": {"formula": "YNi2", "space_group": "Fd-3m", "lattice_lengths_A": [7.101, 7.101, 7.101], "face": "(111)", "cells_in_the_ending": 1, "outer_planes_before_relaxing": "Ni, Y at 0.5 Å, Ni₃ at 2.0 Å", "on_the_relaxed_bare_face": "each element's outermost atom lies at a depth of 0.0 Å for Ni and 0.1 Å for Y", "bare_work_function_eV": 3.5}, "film": {"formula": "Mo2N", "space_group": "I4_1/amd", "lattice_lengths_A": [4.255, 4.255, 7.913], "face": "(100)", "cells_in_the_ending": 1, "outer_planes_before_relaxing": "Mo₄N₂, Mo₄N₂ at 2.1 Å", "on_the_relaxed_bare_face": "each element's outermost atom lies at a depth of 0.0 Å for N and 0.2 Å for Mo", "note": "The lattice lengths are the unstrained crystal's, and the bare levels the strained film's.", "bare_work_function_eV": 4.13}, "fit": "2 cells of Mo₂N(100) on 3 of YNi₂(111), with [011] along [1-21], in 65.5 Å² and 126 atoms; the film is strained by +2.2% and −4.8% in the plane and +1.6% along its normal", "values": {"work_of_separation_J_per_m2": 3.03, "shortest_distance_across_A": 1.87, "contact_potential_eV": 0.63}, "standard_errors": {}, "definitions": {"work_of_separation_J_per_m2": "The energy to part the interface into two relaxed slabs, with the film still strained.", "shortest_distance_across_A": "The shortest distance between an atom of the substrate and one of the film.", "contact_potential_eV": "The film's work function less the substrate's, on the bare faces that join."}, "search": ["the learned potential PET-MAD, with D3's dispersion, relaxed 30 placings of 3 pairs of endings, and has a work of separation of 3.07 J/m² for this one", "YNi₂ ends, before relaxing and in one cell of its face, in Ni, Y at 0.5 Å, Ni₃ at 2.0 Å", "Mo₂N ends, before relaxing and in one cell of its face, in Mo₄N₂, Mo₄N₂ at 2.1 Å"], "other_endings": ["in the same DFT with YNi₂ ending in Y, Ni at 0.5 Å, Y at 1.0 Å, Ni₃ at 2.6 Å, which ranks 0.22 J/m² behind: contact potential +0.85 eV and work of separation 2.82 J/m², with a bare work function of 3.27 eV for YNi₂ and N–Ni nearest across (its joined cell's furthest atom, of N, moved 1.09 Å)", "in the same DFT with YNi₂ ending in Y, Ni₃ at 1.5 Å, which ranks 1.26 J/m² behind: contact potential +1.43 eV and work of separation 1.76 J/m², with a bare work function of 2.70 eV for YNi₂ and N–Y nearest across (its joined cell's furthest atom, of N, moved 0.35 Å)"], "bonding": "shortest distance across 1.87 Å (N–Ni, the film's atom first); contacts within 1.17 times their covalent radii and 0.7 Å of both atoms' shortest: N–Ni 1.5 per nm² at 1.87 Å, N–Y 3.1 per nm² at 2.33–2.39 Å, Mo–Ni 9.2 per nm² at 2.36–2.95 Å, Mo–Y 6.1 per nm² at 2.85–3.57 Å", "structure": {"cell_A": [[0.0, 8.697, 0.0], [-7.532, -4.348, 0.0], [0.0, 0.0, 38.4]], "symbols": "Y Ni Ni Ni Y Ni Y Ni Ni Ni Y Ni Y Ni Ni Ni Y Ni Y Ni Ni Ni Y Ni Y Ni Ni Ni Y Ni Y Ni Ni Ni Y Ni Y Ni Ni Ni Y Ni Y Ni Ni Ni Y Ni Y Ni Ni Ni Y Ni Mo Mo Mo Mo N N Mo Mo Mo Mo N N Mo Mo Mo Mo N N Mo Mo Mo Mo N N Mo Mo Mo Mo N N Mo Mo Mo Mo N N Mo Mo Mo Mo N N Mo Mo Mo Mo N N Mo Mo Mo Mo N N Mo Mo Mo Mo N N Mo Mo Mo Mo N N Mo Mo Mo Mo N N", "substrate_atoms": 54, "positions_from_the_learned_potential_A": [[-5.01, 2.9, 6.86], [-1.26, 0.72, 8.38], [-3.77, 0.72, 8.38], [-2.51, 2.9, 8.38], [-5.02, 2.9, 9.91], [-2.51, 1.45, 10.4], [-5.02, -0.0, 10.91], [-3.77, 2.17, 12.44], [-6.28, 2.17, 12.44], [-2.51, 0.0, 12.44], [-5.05, 0.01, 14.0], [-5.03, 2.9, 14.46], [-2.55, 1.42, 15.02], [-6.26, 3.6, 16.5], [-3.77, 3.65, 16.41], [-5.04, 1.47, 16.51], [-2.13, 1.8, 18.12], [-7.48, 3.91, 18.64], [-7.52, -1.45, 6.86], [-3.77, 5.07, 8.38], [-6.28, 5.07, 8.38], [-5.02, -1.45, 8.38], [-7.53, -1.45, 9.91], [-5.02, 5.8, 10.4], [-0.0, 8.69, 10.91], [-6.28, -2.17, 12.44], [-1.26, 2.17, 12.44], [-5.02, 4.35, 12.44], [-7.53, -4.34, 13.99], [-7.51, -1.46, 14.44], [-5.02, -2.89, 15.01], [-1.27, 3.64, 16.32], [-6.3, -0.72, 16.5], [-7.52, -2.93, 16.46], [-5.13, -2.85, 18.11], [-2.61, -1.02, 18.66], [-2.5, 7.25, 6.86], [-6.28, 0.72, 8.38], [-1.26, 5.07, 8.38], [-7.53, 2.9, 8.38], [-2.51, 7.25, 9.91], [-7.53, 1.45, 10.4], [-2.51, 4.35, 10.91], [-1.26, 6.52, 12.44], [-3.77, 6.52, 12.44], [-7.53, -0.0, 12.44], [-2.52, 4.35, 13.96], [-2.51, -1.43, 14.48], [-7.53, 1.49, 15.01], [-3.78, -0.7, 16.51], [-1.28, -0.73, 16.57], [-2.57, 5.83, 16.51], [-0.3, 5.51, 18.1], [-4.99, 0.0, 18.5], [-2.47, -0.22, 31.25], [-3.34, 5.65, 31.25], [-5.36, 0.44, 31.1], [-4.22, 2.82, 31.1], [-0.63, 0.93, 31.54], [-5.19, 4.5, 31.53], [-6.33, 2.11, 29.09], [-3.26, 1.14, 29.1], [-1.56, 6.91, 29.27], [-0.49, 0.7, 29.27], [-4.3, 2.95, 29.09], [-1.52, 2.48, 29.09], [-2.51, -0.15, 26.97], [-3.31, 5.58, 26.97], [-5.33, 0.4, 26.97], [-4.25, 2.86, 26.97], [-0.56, 0.81, 27.07], [-5.27, 4.62, 27.07], [-6.28, 2.04, 24.89], [-3.3, 1.23, 24.88], [-1.55, 6.91, 24.9], [-0.49, 0.71, 24.9], [-4.32, 2.98, 24.77], [-1.51, 2.45, 24.75], [-2.52, -0.11, 22.76], [-3.24, 5.51, 22.73], [-5.31, 0.37, 22.63], [-4.27, 2.87, 22.61], [-0.55, 0.8, 22.78], [-5.28, 4.67, 22.8], [-6.22, 2.13, 20.56], [-3.38, 1.13, 20.64], [-1.5, 6.94, 20.67], [-0.46, 0.74, 20.69], [-4.31, 3.0, 20.36], [-1.53, 2.44, 20.34], [-6.23, -2.4, 31.25], [-7.11, 3.48, 31.25], [-1.59, 2.61, 31.1], [-0.46, 4.99, 31.1], [-4.39, -1.25, 31.54], [-1.42, 6.67, 31.53], [-2.56, 4.29, 29.09], [-7.02, -1.03, 29.1], [-5.33, 4.73, 29.27], [-4.26, -1.48, 29.27], [-0.53, 5.12, 29.09], [-5.28, 0.31, 29.09], [-6.27, -2.32, 26.97], [-7.07, 3.41, 26.97], [-1.56, 2.58, 26.97], [-0.48, 5.04, 26.97], [-4.33, -1.37, 27.07], [-1.51, 6.8, 27.07], [-2.5, 4.21, 24.9], [-7.08, -0.94, 24.9], [-5.33, 4.74, 24.91], [-4.25, -1.48, 24.9], [-0.55, 5.15, 24.76], [-5.27, 0.28, 24.75], [-6.33, -2.24, 22.75], [-7.07, 3.35, 22.76], [-1.59, 2.56, 22.52], [-0.46, 5.02, 22.51], [-4.3, -1.41, 22.79], [-1.49, 6.79, 22.77], [-2.59, 4.28, 20.56], [-7.0, -1.03, 20.53], [-5.35, 4.71, 20.78], [-4.23, -1.5, 20.71], [-0.55, 5.14, 20.37], [-5.29, 0.27, 20.33]], "relaxed_positions_A": [[-5.01, 2.9, 6.86], [-1.26, 0.72, 8.38], [-3.77, 0.72, 8.38], [-2.51, 2.9, 8.38], [-5.02, 2.9, 9.91], [-2.51, 1.45, 10.4], [-5.02, -0.0, 10.91], [-3.77, 2.17, 12.44], [-6.28, 2.17, 12.44], [-2.51, 0.0, 12.44], [-5.04, 0.02, 14.0], [-5.02, 2.89, 14.47], [-2.53, 1.41, 15.04], [-6.25, 3.61, 16.49], [-3.77, 3.66, 16.39], [-5.02, 1.48, 16.54], [-2.19, 1.91, 18.16], [-7.44, 3.91, 18.63], [-7.52, -1.45, 6.86], [-3.77, 5.07, 8.38], [-6.28, 5.07, 8.38], [-5.02, -1.45, 8.38], [-7.53, -1.45, 9.91], [-5.02, 5.8, 10.4], [-0.0, 8.69, 10.91], [-6.28, -2.17, 12.44], [-1.26, 2.17, 12.44], [-5.02, 4.35, 12.44], [-7.52, -4.33, 13.99], [-7.5, -1.46, 14.45], [-5.01, -2.87, 14.98], [-1.27, 3.64, 16.32], [-6.3, -0.71, 16.52], [-7.52, -2.92, 16.48], [-5.09, -2.84, 18.07], [-2.56, -0.87, 18.68], [-2.5, 7.25, 6.86], [-6.28, 0.72, 8.38], [-1.26, 5.07, 8.38], [-7.53, 2.9, 8.38], [-2.51, 7.25, 9.91], [-7.53, 1.45, 10.4], [-2.51, 4.35, 10.91], [-1.26, 6.52, 12.44], [-3.77, 6.52, 12.44], [-7.53, 0.0, 12.44], [-2.5, 4.34, 13.95], [-2.51, -1.43, 14.49], [-7.52, 1.5, 15.02], [-3.76, -0.68, 16.55], [-1.26, -0.73, 16.59], [-2.56, 5.82, 16.48], [-0.31, 5.5, 18.13], [-5.01, 0.02, 18.54], [-2.48, -0.25, 31.27], [-3.35, 5.62, 31.27], [-5.36, 0.41, 31.12], [-4.23, 2.79, 31.12], [-0.64, 0.9, 31.56], [-5.2, 4.47, 31.55], [-6.34, 2.09, 29.12], [-3.26, 1.11, 29.12], [-1.57, 6.88, 29.29], [-0.5, 0.67, 29.29], [-4.31, 2.92, 29.11], [-1.53, 2.45, 29.11], [-2.52, -0.17, 26.99], [-3.32, 5.56, 26.99], [-5.34, 0.37, 26.99], [-4.26, 2.84, 26.99], [-0.57, 0.78, 27.09], [-5.28, 4.59, 27.09], [-6.28, 2.01, 24.88], [-3.32, 1.2, 24.86], [-1.57, 6.88, 24.89], [-0.51, 0.66, 24.89], [-4.31, 2.97, 24.83], [-1.53, 2.4, 24.81], [-2.51, -0.14, 22.77], [-3.27, 5.49, 22.75], [-5.34, 0.36, 22.68], [-4.28, 2.85, 22.65], [-0.56, 0.81, 22.73], [-5.3, 4.62, 22.76], [-6.23, 2.08, 20.55], [-3.36, 1.08, 20.63], [-1.56, 6.91, 20.65], [-0.46, 0.67, 20.63], [-4.29, 2.94, 20.44], [-1.56, 2.4, 20.41], [-6.24, -2.43, 31.27], [-7.12, 3.45, 31.27], [-1.6, 2.58, 31.12], [-0.47, 4.97, 31.12], [-4.4, -1.28, 31.56], [-1.43, 6.64, 31.55], [-2.57, 4.26, 29.12], [-7.03, -1.06, 29.12], [-5.34, 4.7, 29.29], [-4.27, -1.51, 29.29], [-0.54, 5.1, 29.11], [-5.29, 0.28, 29.11], [-6.28, -2.35, 26.99], [-7.08, 3.38, 26.99], [-1.57, 2.55, 26.99], [-0.49, 5.01, 26.99], [-4.34, -1.39, 27.09], [-1.52, 6.77, 27.09], [-2.51, 4.17, 24.89], [-7.1, -0.97, 24.88], [-5.34, 4.72, 24.89], [-4.27, -1.5, 24.89], [-0.54, 5.15, 24.81], [-5.3, 0.24, 24.8], [-6.34, -2.28, 22.72], [-7.09, 3.33, 22.75], [-1.62, 2.56, 22.58], [-0.45, 4.98, 22.56], [-4.31, -1.4, 22.75], [-1.5, 6.73, 22.74], [-2.59, 4.25, 20.54], [-7.01, -1.06, 20.5], [-5.36, 4.68, 20.74], [-4.23, -1.55, 20.69], [-0.55, 5.11, 20.42], [-5.29, 0.23, 20.38]], "largest_force_eV_per_A": 0.063}, "notes_on_the_results": {"warnings": ["The joined cell has rearranged, moving an atom of Ni in YNi₂ by 3.5 Å, and another search could end elsewhere.", "Alone, the slab of YNi₂ has rearranged, moving an atom of Ni by 2.6 Å, much as in the joined cell. Its bare levels are that slab's, and the work is measured against it."]}, "run_times": ["structure search with the learned potential PET-MAD and D3 (126 atoms): 259 s on 16 vCPUs (AMD EPYC).", "r²SCAN+rVV10 relaxation of a slab in our DFT code, 7 runs (54 to 126 atoms): 32 to 679 s each on 16 vCPUs (AMD EPYC, Intel Xeon).", "r²SCAN+rVV10 single point of a slab in our DFT code, 7 runs (54 to 126 atoms): 25 to 391 s each on 16 vCPUs (AMD EPYC, Intel Xeon)."]}